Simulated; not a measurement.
{"formula": "CaPb2SnS4", "space_group": "P2/m", "property": "effective masses", "method": {"name": "r²SCAN+rVV10 without spin–orbit coupling or phonons, as the bare bands' conductivity masses, averaged over each edge's carriers at 300 K", "program": "The DFT code and BoltzTraP2 26.3.1", "known_error": "In our tests on two lead chalcogenides, of whose gaps spin–orbit coupling takes much, masses without it were about four times the measured ones or more."}, "notes": ["A carrier's mass is the harmonic mean over directions.", "The distance to the next band is the least at one k-point, among the states within 0.1 eV of the edge.", "Coordinates of k are in the reciprocal axes of the conventional cell.", "The remaining notes are on the crystal's structure and ground state.", "Without spin–orbit coupling, the gap in r²SCAN+rVV10 of a compound of Pb, Bi or Po can be far wider than the real one, as it is in PbTe and Bi₂Te₃.", "With spin–orbit coupling a gap in r²SCAN+rVV10 is usually too narrow, so it needn't be nearer the real one than the gap without."], "caution": "Some of these results are doubtful; see the notes after them.", "values": {"electron_mass_mₑ": 0.16, "electron_masses_by_direction_mₑ": {"along b": 0.098, "along [101]": 0.14, "along [10−1]": 0.64}, "electron_density_of_states_mass_mₑ": 0.21, "effective_density_of_conduction_states_at_300_K_per_cm3": 2.4e+18, "conduction_bottom_at": "zone-boundary point k = (0.5, 0.5, −0.5)", "distance_to_the_next_conduction_band_eV": 0.23, "hole_mass_mₑ": 0.098, "hole_masses_by_direction_mₑ": {"along [101]": 0.091, "along b": 0.1, "along [10−1]": 0.1}, "hole_density_of_states_mass_mₑ": 0.09, "effective_density_of_valence_states_at_300_K_per_cm3": 6.8e+17, "valence_top_at": "Γ", "distance_to_the_next_valence_band_eV": 2.39}, "structure": {"cell": {"a": 7.165, "b": 4.122, "c": 7.165, "beta": 109.32}, "sites": [["Ca", "1a", 0, 0, 0], ["Pb", "1f", 0, 0.5, 0.5], ["Pb", "1g", 0.5, 0, 0.5], ["Sn", "1e", 0.5, 0.5, 0], ["S", "2m", 0.2502, 0, 0.7618], ["S", "2n", 0.2422, 0.5, 0.2359]], "relaxed_in": "r²SCAN+rVV10", "starting_structure": "a calculated one from the Alexandria database"}, "ground_state": {"method": "r²SCAN+rVV10", "program": "dft", "energy_above_hull_meV_per_atom": 37, "magnetic_order": "none"}, "notes_on_the_results": {"notes": ["Spin–orbit coupling, which is left out, takes much of HSE06's gap, so the real masses may be far from these, and even several times lighter.", "Spin–orbit coupling may invert these bands, which would make these masses false."]}, "run_times": {"this_property": ["r²SCAN+rVV10 single point with band energies, 6 runs (8 atoms, 120 k-points): from 7 s (bands at 78 k-points) to 16 s (bands at 183 k-points) on 16 vCPUs (Intel Xeon), summing to 55 s.", "BoltzTraP2, band interpolation and Boltzmann transport (8 atoms, 3 bands, 592 irreducible k-points): 22 s on 4 vCPUs (Intel Xeon).", "Together these used 16 vCPU-minutes."]}}